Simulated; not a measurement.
{"formula": "Ti4Zn3", "space_group": "P6/mmm", "property": "relaxed structure and formation energy", "method": {"name": "r²SCAN", "program": "dft", "known_error": "On alloys and other crystals with few anions or none in our tests, it missed measured formation enthalpies by 0.05 eV per atom and volumes by 1.5% on average. Its competing phases and elements may have used any of our builds. Put on one zero, their energies agreed within 0.13 meV per atom in nine of ten, but about one magnetic run in fifty ended in another state."}, "notes": ["A learned potential took the relaxation's first steps, and DFT finished it. No distortion of lower symmetry was looked for, except any that an order of spins or orbitals brings, so the crystal may be unstable against one.", "The hull is built from a list of measured and predicted phases of these elements, in the same method. Most of those were relaxed by a learned potential and then loosely by DFT, which in a few left the potential's cell as it was.", "In our tests the cohesive energies of 22 transition metals missed by 0.4 eV per atom on average, and a compound carries its elements' errors in proportion.", "The states at the Fermi level are averaged over about 0.1 eV.", "A label such as Ti1 counts that element's sites, in the structure's order.", "The formation energy is relative to ω-Ti (lower in r²SCAN than its usual form) and hcp Zn.", "Our list of phases has no other structure of this formula, so none was compared.", "r²SCAN can give a metal moments that are too large, or that the real one lacks, and can choose the wrong order."], "structure": {"cell": {"a": 5.046, "c": 4.892}, "sites": [["Ti", "2c", "1/3", "2/3", 0], ["Ti", "2e", 0, 0, 0.2339], ["Zn", "3g", 0.5, 0, 0.5]], "relaxed_in": "r²SCAN", "before_relaxation": {"source": "a guess, made by putting other elements into another crystal's structure, and relaxing or resizing it with learned potentials", "space_group": "P6/mmm", "cell": {"a": 5.03, "c": 4.878}, "sites": [["Ti", "2c", "1/3", "2/3", 0], ["Ti", "2e", 0, 0, 0.2295], ["Zn", "3g", 0.5, 0, 0.5]]}}, "values": {"formation_energy_eV_per_atom": -0.2, "energy_above_hull_meV_per_atom": 27, "cohesive_energy_eV_per_atom": 3.51, "band_gap_eV": 0.0, "states_at_fermi_level_per_eV_per_atom": 0.84, "unenhanced_sommerfeld_coefficient_mJ_per_K2_per_mol_of_atoms": 1.98, "density_g_per_cm3": 5.97, "volume_Å3_per_atom": 15.41, "magnetic_order": "ferromagnetic", "kind_of_order_is_decided_in_this_method": true, "net_moment_μB_per_formula_unit": 0.98, "dimensions_of_bonding": 3, "is_polar": false, "nearest_neighbours_Å": {"Ti–Ti": 2.29, "Zn–Zn": 2.52, "Ti–Zn": 2.84}, "neighbours": {"Ti1": "6 Zn at 2.85 Å and 9 Ti (3 at 2.91 and 6 at 3.13 Å)", "Ti2": "8 Ti (1 at 2.29, 1 at 2.60 and 6 at 3.13 Å) and 6 Zn at 2.84 Å", "Zn": "4 Zn at 2.52 Å and 8 Ti (4 at 2.84 and 4 at 2.85 Å) [icosahedron]"}, "lowest_mixture_of_other_formulas": [{"formula": "TiZn", "space_group": "P4/mmm", "share_of_atoms": 0.571, "formation_energy_eV_per_atom": -0.263, "structure_is_by_analogy": true}, {"formula": "Ti2Zn", "space_group": "I4/mmm", "share_of_atoms": 0.429, "formation_energy_eV_per_atom": -0.18, "structure_is_from": "the Materials Project"}], "energy_above_that_mixture_meV_per_atom": 27}, "notes_on_the_results": {"notes": ["The relaxed crystal is itself among the listed phases, one built by analogy with a form of Zr₄Zn₃."]}, "run_times": {"relaxation_and_ground_state": ["The learned potential PET-MAD, first guess at the structure, which DFT may not use (7 atoms): 12 s on 4 vCPUs (AMD EPYC).", "r²SCAN single point, 11 runs: from 5 s (7 atoms, 7×7×7 k-mesh, light settings) to 24 s (7 atoms, 1,440 k-points, spin-polarised) on 4 vCPUs (AMD EPYC), summing to 2.4 min.", "r²SCAN single point, 7 runs (spin-polarised): from 10 s (14 atoms, 192 k-points, light settings) to 87 s (28 atoms, 360 k-points) on 16 vCPUs (AMD EPYC), summing to 3.3 min.", "r²SCAN relaxation, 5 runs (spin-polarised): from 9 s (7 atoms, 8×8×8 k-mesh, 5 steps) to 41 s (28 atoms, 96 k-points, 6 steps) on 16 vCPUs (AMD EPYC), summing to 97 s.", "r²SCAN single point with band energies (7 atoms, 1,440 k-points, bands at 188 k-points, spin-polarised): 13 s on 16 vCPUs (AMD EPYC).", "Together these used 92 vCPU-minutes."]}}